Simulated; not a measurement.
{"formula": "ThIrGa", "space_group": "P-62m", "property": "relaxed structure and formation energy", "method": {"name": "r²SCAN", "program": "our DFT code", "known_error": "On alloys and other crystals with few anions or none in our tests, it missed measured formation enthalpies by 0.05 eV per atom and volumes by 1.5% on average. Its competing phases and elements may have used one too. Put on one zero, their energies agreed within 0.13 meV per atom in nine of ten, but about one magnetic run in fifty ended in another state."}, "notes": ["A learned potential took the relaxation's first steps, and DFT finished it. No distortion of lower symmetry was looked for, except any that an order of spins or orbitals brings, so the crystal may be unstable against one.", "The values with spin–orbit coupling rest on a further run, with no atom moved. All the others leave it out. In our tests on ThN and ThTe, the coupling raised the formation energy by 0.01 eV per atom in our DFT code, but by 0.06 and 0.03 in VASP.", "The hull is built from a list of measured and predicted phases of these elements, in the same method. Most of those were relaxed by a learned potential and then loosely by DFT, which in a few left the potential's cell as it was.", "In our tests the cohesive energies of 22 transition metals missed by 0.4 eV per atom on average, and a compound carries its elements' errors in proportion.", "In our tests the cohesive energies of Th to Cm missed by up to 1 eV per atom.", "The states at the Fermi level are averaged over about 0.1 eV.", "A label such as Ir1 counts that element's sites, in the structure's order.", "The formation energy is relative to fcc Th, fcc Ir and α-Ga.", "Thorium has no stable isotope, so this crystal is radioactive."], "caution": "Some of these results are doubtful; see the notes after them.", "structure": {"cell": {"a": 7.223, "c": 4.093}, "sites": [["Th", "3f", 0.416, 0, 0], ["Ir", "1a", 0, 0, 0], ["Ir", "2d", "1/3", "2/3", 0.5], ["Ga", "3g", 0.7677, 0, 0.5]], "relaxed_in": "r²SCAN", "before_relaxation": {"source": "a calculated one from the Materials Project", "space_group": "P-62m", "cell": {"a": 7.232, "c": 4.09}, "sites": [["Th", "3f", 0.4153, 0, 0], ["Ir", "1a", 0, 0, 0], ["Ir", "2d", "1/3", "2/3", 0.5], ["Ga", "3g", 0.7672, 0, 0.5]]}}, "values": {"formation_energy_eV_per_atom": -0.984, "energy_above_hull_meV_per_atom": 0, "cohesive_energy_eV_per_atom": 6.29, "band_gap_eV": 0.0, "states_at_fermi_level_per_eV_per_atom": 0.57, "unenhanced_sommerfeld_coefficient_mJ_per_K2_per_mol_of_atoms": 1.35, "density_g_per_cm3": 13.31, "volume_Å3_per_atom": 20.55, "magnetic_order": "none", "formation_energy_with_spin_orbit_eV_per_atom": -0.989, "band_gap_with_spin_orbit_eV": 0.0, "states_at_fermi_level_with_spin_orbit_per_eV_per_atom": 0.56, "dimensions_of_bonding": 3, "is_polar": false, "nearest_neighbours_Å": {"Ir–Ga": 2.65, "Th–Ir": 2.98}, "neighbours": {"Th": "5 Ir (4 at 2.98 and 1 at 3.00 Å), 6 Ga (2 at 3.26 and 4 at 3.32 Å) and 4 Th at 3.76 Å", "Ir1": "6 Ga at 2.65 Å and 3 Th at 3.00 Å", "Ir2": "3 Ga at 2.84 Å and 6 Th at 2.98 Å", "Ga": "4 Ir (2 at 2.65 and 2 at 2.84 Å), 2 Ga at 2.91 Å and 6 Th (2 at 3.26 and 4 at 3.32 Å)"}, "lowest_mixture_of_other_formulas": [{"formula": "Th3Ir4Ga4", "space_group": "Immm", "share_of_atoms": 0.611, "formation_energy_eV_per_atom": -0.922, "structure_is_from": "Alexandria"}, {"formula": "ThIr", "space_group": "Cmcm", "share_of_atoms": 0.222, "formation_energy_eV_per_atom": -1.089, "structure_is_from": "the Materials Project"}, {"formula": "ThGa2", "space_group": "I4_1/amd", "share_of_atoms": 0.167, "formation_energy_eV_per_atom": -0.741, "structure_is_from": "the Materials Project"}], "energy_above_that_mixture_meV_per_atom": -56}, "notes_on_the_results": {"notes": ["Learned potentials relaxed some other structures of this formula and put them higher, and DFT didn't calculate them, so one may still be lower. The nearest is in space group Pnma, and is estimated to lie about 10 meV per atom higher.", "The relaxed crystal is itself among the listed phases, one from the Materials Project, and the Materials Project or the COD lists a sample in its space group.", "No lower state came from starting with parallel or opposed spins."]}, "run_times": {"relaxation_and_ground_state": ["Our DFT code, r²SCAN single point, 11 runs: from 13 s (9 atoms, 225 k-points, light settings) to 45 s (9 atoms, 225 k-points, spin-polarised, light settings) on 4 vCPUs (AMD EPYC), summing to 4.0 min.", "Our DFT code, r²SCAN single point, 3 runs (18 atoms, spin-polarised, light settings): from 34 s (180 k-points) to 40 s (162 k-points) on 16 vCPUs (AMD EPYC), summing to 1.8 min.", "Our DFT code, r²SCAN relaxation (9 atoms, 225 k-points, 5 steps): 27 s on 4 vCPUs (AMD EPYC).", "Our DFT code, r²SCAN single point with band energies (9 atoms, 360 k-points, bands at 120 k-points): 15 s on 16 vCPUs (AMD EPYC).", "Our DFT code, r²SCAN single point with density of states (9 atoms, 112 k-points, 896-point k-mesh for the density of states): 25 s on 4 vCPUs (AMD EPYC).", "Our DFT code, r²SCAN+SOC single point with density of states (9 atoms, 112 k-points, 896-point k-mesh for the density of states): 31 s on 16 vCPUs (AMD EPYC).", "Together these used 60 vCPU-minutes."]}}